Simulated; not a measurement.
{"reaction": "Pb(NEtMe)2 → Pb(NEtMe) + NEtMe", "what": "Loss of NEtMe from bis(ethylmethylamido)lead as a radical, in the gas", "ligands": {"NEtMe": "ethylmethylamido"}, "about": "Each species is calculated as one uncharged molecule in vacuum, in its lowest form found, whatever its form in a real solid, liquid or vapour. Molecules are chosen to fill series, and some have never been made.", "series": ["Loss of NEtMe from M(NEtMe)2 as a radical, in the gas", "Loss of X from PbX2 as a radical, in the gas"], "method": {"program": "The DFT code, in Gaussian basis sets, with all electrons and scalar relativity (X2C).", "structures": "Shapes, conformers and spins were searched with the learned potential OrbMol-v2. The lowest few of each spin were then relaxed in PBE0-D3(BJ), which also gave the harmonic vibrations. That used x2c-TZVPPall on C and H, and the energies' basis on other atoms.", "energies": "Single points on those structures, each with a search for lower electronic states, in x2c-TZVPPall (quadruple zeta from K on) with added diffuse functions, and with no counterpoise correction. Open shells are unrestricted, and so is a singlet where that lowers it. Each species has the spin that is lowest in ωB97M-V, which is the main method. ωB97M(2) is a double hybrid.", "CCSD(T)": "On restricted Hartree–Fock orbitals, in x2c-TZVPPall, plus MP2's change on going to x2c-QZVPPall with added diffuse functions. Hf to Hg instead have cc-pwCVTZ-PP and cc-pwCVQZ-PP, with core potentials. The valence is correlated, with any shells just under it, and the rest is frozen. It isn't extrapolated to a complete basis.", "thermal_terms": "An ideal gas at 1 bar, of rigid rotors with PBE0-D3(BJ)'s unscaled harmonic vibrations. The entropy of modes under about 100 cm⁻¹ is damped by Grimme's formula. Only one conformer counts, so entropies and free energies of floppy molecules are rough. All the methods share these terms, and the spin–orbit shift.", "charges_and_bond_orders": "Intrinsic charges and spin populations come from the DFT code's own form of intrinsic atomic orbitals, and bond orders are Wiberg–Mayer indices in similar orbitals.", "spin_orbit_coupling": "Its shift is that of self-consistent two-component PBE0, in a triple-zeta basis with spin–orbit core potentials on heavy atoms. A light degenerate radical has its first-order lowering instead, and a free F, Cl or Br atom has its hydride's shift plus that lowering (an atom's from the DFT code's built-in PBE atom)."}, "check_against_measurements": "This reaction counts as unchecked, as the check had too few cases like it. On 36 measured main-group bond enthalpies (nearly all to H, halogens or alkyls, and none of them to Ga or In), ωB97M-V is off by a mean of 10 kJ/mol (3.1%), and passes the marks that were set beforehand.", "check_of_the_search": "Of 139 random reactions that were searched again, with 2.5 times the effort and other random starts, 0 of 263 species and 2 of 32 saddles came out over 4 kJ/mol lower. The largest fall in a barrier was 41 kJ/mol (13%). The reaction enthalpies moved by a mean of 0.1 kJ/mol (0.04%). That leaves out 1 whose repeat hadn't ended.", "products_less_reactants": {"enthalpy_at_298_K_kJ_per_mol": {"ωB97M-V": 186.4, "PBE0-D3(BJ)": 178.9, "r²SCAN-D4": 171.6, "ωB97M(2)": 197.7, "CCSD(T)": 196.1}, "agreement": "The 5 values agree on its sign. They span 26 kJ/mol, or 14% of ωB97M-V's.", "its_parts_kJ_per_mol": {"ωB97M-V electronic energy": 222.7, "spin–orbit shift": -25.9, "PBE0-D3(BJ) zero-point energy": -10.7, "heating to 298 K": 0.4}, "PBE0-D3(BJ)_entropy_at_298_K_J_per_mol_K": 195, "ωB97M-V_Gibbs_energy_at_1_bar_kJ_per_mol": {"298 K": 128, "500 K": 87, "700 K": 46}, "D3(BJ)_dispersion's_part_of_PBE0's_value_kJ_per_mol": 16.1}, "the_broken_bond_in_PBE0-D3(BJ)": {"ligand": "NEtMe", "distances_Å": {"Pb–N": 2.14}, "bond_order": 0.97, "relaxed_force_constant_N_per_m": 230, "ligand's_intrinsic_charge_e": -0.33, "ligand's_Bader_charge_e": -0.5, "electronic_energy_to_part_the_unrelaxed_fragments_kJ_per_mol": 225, "their_relaxation_afterwards_kJ_per_mol": {"the rest": -3, "the ligand": -9}}, "ceilings_on_the_rate": {"method": "A rough ceiling, as no path was searched: the equilibrium constant, times the rate at which the two products would rejoin if every collision of hard spheres 5 Å across did so, and at most kT/h. A barrier to rejoining, a change of spin or the need to line up makes the real rate lower, perhaps by powers of ten. It's the forward rate alone, in the high-pressure limit, so a small molecule at a reactor's pressure can be far slower, and a surface far faster. The rates aren't checked against measurements, and an error of 10 kJ/mol changes one 8-fold at 300 °C. The methods share their entropies, whose error can be tenfold too, and isn't in the spread.", "200 °C": {"log10_of_the_rate_per_s": {"ωB97M-V": -0.5, "PBE0-D3(BJ)": 0.4, "r²SCAN-D4": 1.2, "ωB97M(2)": -1.7, "CCSD(T)": -1.5}, "spread_across_methods_in_powers_of_ten": 2.9, "in_ωB97M-V": {"set_by": "the products' parting", "ΔH_kJ_per_mol": 185, "log10_of_the_prefactor_of_exp(−ΔH/RT)_per_s": 19.9}}, "300 °C": {"log10_of_the_rate_per_s": {"ωB97M-V": 3.1, "PBE0-D3(BJ)": 3.8, "r²SCAN-D4": 4.5, "ωB97M(2)": 2.1, "CCSD(T)": 2.3}, "spread_across_methods_in_powers_of_ten": 2.4, "in_ωB97M-V": {"set_by": "the products' parting", "ΔH_kJ_per_mol": 183, "log10_of_the_prefactor_of_exp(−ΔH/RT)_per_s": 19.8}}, "400 °C": {"log10_of_the_rate_per_s": {"ωB97M-V": 5.7, "PBE0-D3(BJ)": 6.2, "r²SCAN-D4": 6.8, "ωB97M(2)": 4.8, "CCSD(T)": 4.9}, "spread_across_methods_in_powers_of_ten": 2.0, "in_ωB97M-V": {"set_by": "the products' parting", "ΔH_kJ_per_mol": 182, "log10_of_the_prefactor_of_exp(−ΔH/RT)_per_s": 19.8}}}, "species": [{"species": "Pb(NEtMe)2", "name": "bis(ethylmethylamido)lead", "formula": "C6H16N2Pb", "spin": "singlet", "spins_tried": ["singlet", "triplet"], "starts_relaxed": {"by the learned potential": 38, "by DFT, until clearly higher": 6}, "in_PBE0-D3(BJ)": {"bonds_to_the_centre": [{"ligand": "NEtMe", "count": 2, "distances_Å": {"Pb–N": 2.139}, "bond_order": 0.97, "relaxed_force_constant_N_per_m": 230, "ligand's_intrinsic_charge_e": -0.33}], "angles_degrees": {"N–Pb–N": [98]}, "centre's_charge_e": {"intrinsic": 0.66, "Bader": 1.0}, "dipole_moment_D": 0.73, "highest_filled_level_eV": -5.46, "orbital_gap_eV": 3.93, "zero_point_energy_kJ_per_mol": 574.8, "entropy_at_298_K_J_per_mol_K": 486, "strongest_harmonic_infrared_bands_[cm⁻¹,km/mol]": [[1016, 162], [2951, 234], [2961, 246], [2995, 80], [3119, 162]], "atoms_Å": "Pb 0.000 0.000 0.000; C -3.784 -1.292 0.978; C -2.692 -0.356 1.482; N -1.357 -0.891 1.393; C -1.078 -1.931 2.345; H -3.615 -1.546 -0.071; H -3.805 -2.222 1.550; H -4.768 -0.826 1.067; H -2.917 -0.080 2.525; H -2.740 0.576 0.904; H -0.010 -2.148 2.373; H -1.379 -1.621 3.357; H -1.599 -2.877 2.134; C 3.796 -1.546 0.404; C 2.699 -1.371 -0.639; N 1.367 -1.638 -0.158; C 1.097 -3.030 0.078; H 3.824 -2.568 0.783; H 3.627 -0.877 1.251; H 4.777 -1.323 -0.023; H 2.739 -0.341 -1.017; H 2.923 -2.021 -1.501; H 1.398 -3.636 -0.791; H 0.030 -3.192 0.236; H 1.624 -3.442 0.951"}}, {"species": "Pb(NEtMe)", "name": "(ethylmethylamido)lead", "formula": "C3H8NPb", "spin": "doublet", "⟨S²⟩_in_ωB97M-V": 0.753, "spins_tried": ["doublet", "quartet"], "starts_relaxed": {"by the learned potential": 50, "by DFT, until clearly higher": 4}, "in_PBE0-D3(BJ)": {"bonds_to_the_centre": [{"ligand": "NEtMe", "count": 1, "distances_Å": {"Pb–N": 2.135}, "bond_order": 1.12, "relaxed_force_constant_N_per_m": 236, "ligand's_intrinsic_charge_e": -0.25}], "centre's_charge_e": {"intrinsic": 0.25, "Bader": 0.47}, "centre's_intrinsic_spin_population": 1.04, "dipole_moment_D": 0.33, "highest_filled_level_eV": -4.22, "orbital_gap_eV": 2.18, "zero_point_energy_kJ_per_mol": 286.4, "entropy_at_298_K_J_per_mol_K": 367, "strongest_harmonic_infrared_bands_[cm⁻¹,km/mol]": [[1074, 48], [2949, 70], [2965, 225], [3003, 38], [3122, 44]], "atoms_Å": "Pb 0.000 0.000 0.000; C -1.020 0.193 3.238; C -0.391 1.505 2.832; N 0.085 1.545 1.471; C 0.673 2.824 1.161; H -0.311 -0.633 3.148; H -1.354 0.242 4.276; H -1.886 -0.042 2.614; H 0.445 1.730 3.515; H -1.119 2.318 2.985; H 1.525 3.048 1.820; H 1.032 2.844 0.130; H -0.051 3.642 1.283"}}, {"species": "NEtMe", "name": "ethylmethylaminyl radical", "formula": "C3H8N", "smiles": "CC[N]C", "spin": "doublet", "⟨S²⟩_in_ωB97M-V": 0.754}], "run_times": ["search over shapes, conformers and spins, with the learned potential OrbMol-v2, 3 runs (12 to 25 atoms): 22 to 180 s each on 4 vCPUs (AMD EPYC, Intel Xeon).", "PBE0-D3(BJ) relaxations and vibrations, in the DFT code (25 atoms): 676 s on 16 vCPUs (AMD EPYC).", "single points in four functionals, with PBE0's charges and bond orders, in the DFT code (25 atoms): 114 s on 16 vCPUs (AMD EPYC).", "PBE0-D3(BJ) relaxations and vibrations, in the DFT code (13 atoms): 432 s on 8 vCPUs (AMD EPYC).", "single points in four functionals, with PBE0's charges and bond orders, in the DFT code (13 atoms): 195 s on 8 vCPUs (AMD EPYC).", "PBE0-D3(BJ) relaxations and vibrations, in the DFT code (12 atoms): 32 s on 4 vCPUs (AMD EPYC).", "single points in four functionals, with PBE0's charges and bond orders, in the DFT code (12 atoms): 47 s on 4 vCPUs (AMD EPYC).", "PBE0 single points without and with spin–orbit coupling, in the DFT code (25 atoms): 21 s on 8 vCPUs (AMD EPYC).", "CCSD(T) in a triple-zeta basis, and MP2 in a quadruple-zeta one, in the DFT code (25 atoms): 28 s on one H200.", "PBE0 single points without and with spin–orbit coupling, in the DFT code, 2 runs (12 to 13 atoms): 33 to 72 s each on 4 vCPUs (AMD EPYC).", "CCSD(T) in a triple-zeta basis, and MP2 in a quadruple-zeta one, in the DFT code (13 atoms): 416 s on 16 vCPUs (AMD EPYC).", "CCSD(T) in a triple-zeta basis, and MP2 in a quadruple-zeta one, in the DFT code (12 atoms): 94 s on 8 vCPUs (AMD EPYC).", "PBE0-D3(BJ) single points of the two unrelaxed fragments, in the DFT code (13 atoms): 19 s on 8 vCPUs (AMD EPYC)."]}